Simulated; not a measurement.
{"series": "Fluorite oxides with 4 Sc on cation sites and 2 anion vacancies, in a cell of 32 formula units, as a (111) film at +2% strain", "what_changes": "the host", "about": "These values are gathered from the members' own records, and the series may have further members that aren't given here. A pair of members is compared in the methods that have both. The methods disagree on it if two put it in opposite orders, each by more than any stated margin, and it's otherwise too close to tell if one is within that margin. Signs are counted likewise. A percentage is null where the mean size is within the margin. Agreement between methods doesn't show that they're right.", "quantities": [{"quantity": "the monoclinic (P2₁/c) phase's energy over that of the polar phase in the film's named orientation, in meV per formula unit"}, {"quantity": "the tetragonal (P4₂/nmc) phase's energy over that of the polar phase in the film's named orientation, in meV per formula unit"}, {"quantity": "the best-oriented polar phase's energy over that of the polar phase in the film's named orientation, in meV per formula unit"}, {"quantity": "the polar phase's gap, in eV", "methods_and_checks": ["DFT, from structures that the learned potential PET-MAD proposed. Each semilocal functional has its own relaxations, and any other method is a single point on those of r²SCAN+rVV10. A film is a bulk cell, strained from its own composition's stress-free polar phase. The gap counts a defect's level. The nearest checks against measurements follow. The HSE06 gap, against a film of Hf0.5Zr0.5O2: 6% too high on 1 value (mark 10%). This met our marks."], "members": [{"member": "Hf0.5Zr0.5O2", "note": "Its own record lists a doubt. The cell that is listed as the polar phase is strongly distorted, and lies 32% of the way to the tetragonal phase.", "r²SCAN+rVV10": 4.1, "r²SCAN": 4.12, "PBEsol": 3.67, "LDA": 3.7, "HSE06": 5.24}, {"member": "HfO2", "r²SCAN+rVV10": 4.09, "r²SCAN": 4.18, "PBEsol": 3.65, "LDA": 3.6, "HSE06": 5.2}, {"member": "ZrO2", "note": "No value, as the polar phase relaxed to a structure nearer to the tetragonal phase."}], "agreement": {"margin": 0.03, "all methods": {"on_each_member's_sign": {"agree": 2, "disagree": 0}, "on_each_pair's_order": {"agree": 0, "disagree": 1}}, "r²SCAN against r²SCAN+rVV10": {"on_each_member's_sign": {"agree": 2, "disagree": 0}, "on_each_pair's_order": {"agree": 0, "disagree": 0, "too_close_to_tell": 1}, "mean_difference": 0.055, "mean_absolute_difference_as_percent_of_the_mean_size": 1.3, "mean_absolute_difference_in_changes_between_members_as_percent_of_their_mean_size": null}, "PBEsol against r²SCAN+rVV10": {"on_each_member's_sign": {"agree": 2, "disagree": 0}, "on_each_pair's_order": {"agree": 0, "disagree": 0, "too_close_to_tell": 1}, "mean_difference": -0.435, "mean_absolute_difference_as_percent_of_the_mean_size": 10.6, "mean_absolute_difference_in_changes_between_members_as_percent_of_their_mean_size": null}, "LDA against r²SCAN+rVV10": {"on_each_member's_sign": {"agree": 2, "disagree": 0}, "on_each_pair's_order": {"agree": 0, "disagree": 0, "too_close_to_tell": 1}, "mean_difference": -0.445, "mean_absolute_difference_as_percent_of_the_mean_size": 10.9, "mean_absolute_difference_in_changes_between_members_as_percent_of_their_mean_size": null}, "HSE06 against r²SCAN+rVV10": {"on_each_member's_sign": {"agree": 2, "disagree": 0}, "on_each_pair's_order": {"agree": 0, "disagree": 0, "too_close_to_tell": 1}, "mean_difference": 1.13, "mean_absolute_difference_as_percent_of_the_mean_size": 27.5, "mean_absolute_difference_in_changes_between_members_as_percent_of_their_mean_size": null}}}, {"quantity": "the barrier to uniform reversal by the tetragonal structure, in meV per formula unit"}, {"quantity": "the barrier to uniform reversal across the cation planes, in meV per formula unit"}, {"quantity": "the barrier on the lowest free path found, in meV per formula unit"}, {"quantity": "the polarisation that reverses by the tetragonal structure, in μC/cm²", "methods_and_checks": ["DFT, from structures that the learned potential PET-MAD proposed. Each semilocal functional has its own relaxations, and any other method is a single point on those of r²SCAN+rVV10. A film is a bulk cell, strained from its own composition's stress-free polar phase. The nearest checks against measurements follow, for r²SCAN+rVV10. The polarisation by the tetragonal route, against spontaneous ones inferred from Y-doped HfO2 films: 12% off on 3 values (mark 20%). This met our marks. That polarisation, against √3 times the remanent one of (111) HfO2 films with Ce, Y or Zr: 2.1 times as large on 5 values (mark 20%); the changes are 46% off; 2 of 2 go the right way. This missed our marks. A remanent value counts only the part of a film that is polar and switches."], "members": [{"member": "Hf0.5Zr0.5O2", "note": "Its own record lists a doubt. The cell that is listed as the polar phase is strongly distorted, and lies 32% of the way to the tetragonal phase. In LDA, the reversed state of the route by the tetragonal structure relaxed to a structure nearer to the tetragonal phase.", "r²SCAN": 33.0, "PBEsol": 35.3}, {"member": "HfO2", "r²SCAN+rVV10": 41.8, "r²SCAN": 40.1, "PBEsol": 42.4, "LDA": 44.6}, {"member": "ZrO2", "note": "No value, as the polar phase relaxed to a structure nearer to the tetragonal phase."}]}, {"quantity": "the polarisation that reverses across the cation planes, in μC/cm²", "methods_and_checks": ["DFT, from structures that the learned potential PET-MAD proposed. Each semilocal functional has its own relaxations, and any other method is a single point on those of r²SCAN+rVV10. A film is a bulk cell, strained from its own composition's stress-free polar phase. The nearest checks against measurements follow, for r²SCAN+rVV10. The polarisation by the tetragonal route, against spontaneous ones inferred from Y-doped HfO2 films: 12% off on 3 values (mark 20%). This met our marks. That polarisation, against √3 times the remanent one of (111) HfO2 films with Ce, Y or Zr: 2.1 times as large on 5 values (mark 20%); the changes are 46% off; 2 of 2 go the right way. This missed our marks. A remanent value counts only the part of a film that is polar and switches."], "members": [{"member": "Hf0.5Zr0.5O2", "note": "Its own record lists a doubt. The cell that is listed as the polar phase is strongly distorted, and lies 32% of the way to the tetragonal phase.", "r²SCAN": 81.1, "PBEsol": 80.8, "LDA": 86.5}, {"member": "HfO2", "r²SCAN+rVV10": 67.6, "r²SCAN": 68.4, "PBEsol": 67.1, "LDA": 67.3}, {"member": "ZrO2", "note": "No value, as the polar phase relaxed to a structure nearer to the tetragonal phase."}]}]}